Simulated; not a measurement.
{"formula": "Cs6H4S", "space_group": "Cmcm", "property": "refractive index and optical absorption", "method": {"name": "r²SCAN+rVV10 by independent particles, moved to HSE06's gap, without excitons, local fields, phonons or spin–orbit coupling", "program": "dft", "known_error": "In our tests on 54 crystals with direct gaps over 1.2 eV, it missed the refractive index measured below the gap by 3% on average, while Abbe numbers were about a quarter too high, and absorption near the edge was often only half the measured."}, "notes": ["The onsets share the error of HSE06's gap. In our tests on 150 semiconductors to which it gave 1 to 4 eV, HSE06 missed the measured gap by 0.3 eV on average, and was up to about 1 eV too narrow in ionic ones.", "Coordinates of k are in the reciprocal axes of the conventional cell.", "The remaining notes are on the crystal's structure and ground state.", "The gap in r²SCAN+rVV10 is typically 20 to 30% too narrow, by our tests."], "structure": {"cell": {"a": 4.624, "b": 14.401, "c": 22.215}, "sites": [["Cs", "4a", 0, 0, 0], ["Cs", "4c", 0, 0.1723, 0.25], ["Cs", "8f", 0, 0.2674, 0.5897], ["Cs", "8f", 0, 0.4512, 0.1606], ["H", "8f", 0, 0.0945, 0.1239], ["H", "8f", 0, 0.361, 0.0386], ["S", "4c", 0, 0.8384, 0.25]], "relaxed_in": "r²SCAN+rVV10", "starting_structure": "a calculated one from the Alexandria database"}, "values": {"refractive_index_at_long_wavelengths": 1.79, "electronic_permittivity": 3.22, "refractive_index_at_589_nm": 1.87, "refractive_index_at_589_nm_by_polarisation": {"along a": 1.87, "along b": 1.87, "along c": 1.86}, "birefringence_at_long_wavelengths": 0.006, "birefringence_at_589_nm": 0.011, "abbe_number": 13, "onset_of_direct_absorption_at_1_per_μm_eV": 3.4, "onset_above_band_gap_eV": 0.04, "onset_of_direct_absorption_at_10_per_μm_eV": 3.77, "direct_absorption_at_589_nm_per_μm": 0, "efficiency_of_an_ideal_solar_cell_0.5_μm_thick_by_direct_absorption_percent": 1.7}, "ground_state": {"method": "r²SCAN+rVV10", "program": "dft", "energy_above_hull_meV_per_atom": 24, "magnetic_order": "none"}, "notes_on_the_results": {"notes": ["Every transition is moved up by 0.64 eV, which makes the least direct gap 3.35 eV, as in HSE06. That is also its band gap.", "The transition across r²SCAN+rVV10's least direct gap, at the zone-boundary point k = (0, 1, 0), is weak: its Kane energy 2|p|²/m is 0.66 eV, as a mean over polarisations (0.15 along a, 0.00 along b and 1.8 along c). That is summed over the 3 transitions within about 0.03 eV of the lowest. The first transition at that point whose mean Kane energy is 1 eV or more lies 1.85 eV higher.", "Some polarisation reaches 1 per μm at 3.36 eV, and at 3.58 eV all of them do, a spread of 0.21 eV. By axis, it is first reached at 3.43 eV along a, 3.58 eV along b and 3.36 eV along c.", "Up to 10 eV, the mean ε₂, smoothed by 0.1 eV, has peaks of 2.4 at 4.0 eV and 2.8 at 6.7 eV."]}, "run_times": {"this_property": ["HSE06 single point with band energies (22 atoms, 15 k-points, bands at 6 k-points): 26 s on 32 vCPUs (Intel Xeon).", "r²SCAN+rVV10 single point with independent-particle optics (22 atoms, 24 k-points, 191 bands, k·p interpolation between the k-points): 3.0 min on 4 vCPUs (Intel Xeon).", "r²SCAN+rVV10 single point with independent-particle optics (22 atoms, 24 k-points, 1 k-point for the optics, 52 empty bands): 86 s on 4 vCPUs (Intel Xeon).", "Together these used 32 vCPU-minutes."]}}